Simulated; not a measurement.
{"formula": "HfBeB", "space_group": "P-6m2", "property": "electric field gradients and quadrupole couplings", "method": {"name": "r²SCAN", "program": "dft", "known_error": "In our tests on 74 crystals, 83 quadrupole couplings of various elements lay typically 10% from the measured ones, and within 25% four times in five, though small ones can be far off."}, "notes": ["The gradients are for atoms at rest. Vzz is the tensor's principal value of largest size. A coupling is the size of eQVzz/h, for the isotope's tabulated quadrupole moment Q (Stone, IAEA, INDC(NDS)-0833, 2021).", "Spin–orbit coupling is left out, which can move the gradients at and beside Hf. In our tests it moved some heavy elements' by next to nothing, and Bi's in Bi₂Se₃ by over half."], "caution": "Some of these results are doubtful; see the notes after them.", "values": {"sites": {"Hf": {"Vzz_1e21_V_per_m2": 2.8, "asymmetry": 0.0, "isotope": "177Hf", "quadrupole_coupling_size_MHz": 228, "highest_NQR_line_MHz": 48.9}, "Be": {"Vzz_1e21_V_per_m2": 0.2, "asymmetry": 0.0, "isotope": "9Be", "quadrupole_coupling_size_MHz": 0.254, "highest_NQR_line_MHz": 0.127}, "B": {"Vzz_1e21_V_per_m2": 0.34, "asymmetry": 0.0, "Vzz_axis": "along c", "isotope": "11B", "quadrupole_coupling_size_MHz": 0.336, "highest_NQR_line_MHz": 0.168}}}, "structure": {"cell": {"a": 3.371, "c": 3.427}, "sites": [["Hf", "1a", 0, 0, 0], ["Be", "1d", "1/3", "2/3", 0.5], ["B", "1f", "2/3", "1/3", 0.5]], "relaxed_in": "r²SCAN", "starting_structure": "a calculated one from the Alexandria database"}, "ground_state": {"method": "r²SCAN", "program": "dft", "energy_above_hull_meV_per_atom": 8, "magnetic_order": "none"}, "notes_on_the_results": {"notes": ["By Löwdin's projections, B's p orbital along the axis of Vzz holds 0.87 electrons, and the two across it 0.88 each on average. These counts move charge from anions to cations, so they compare only between sites with like neighbours, and to about 0.03 electron. In our tests an imbalance of under 0.2 electron followed the gradient poorly.", "At Hf and Be, a coarser mesh of k-points may change the gradient by up to a quarter, or by 0.04 × 10²¹ V/m² where it is small."]}, "run_times": {"this_property": ["r²SCAN single point with electric field gradients (3 atoms, 33×33×33 k-mesh): 16 s on 16 vCPUs (Intel Xeon).", "r²SCAN single point with electric field gradients (3 atoms, 24×24×24 k-mesh): 24 s on 4 vCPUs (Intel Xeon).", "r²SCAN single point (3 atoms, 7,600 k-points): 8 s on 4 vCPUs (AMD EPYC).", "Together these used 6.4 vCPU-minutes."]}}